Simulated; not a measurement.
{"material": "amorphous SiO₂/largely crystalline HfO₂ with an oxide layer of 75% Y and 25% Ta", "family": "dipole layers between amorphous silica and largely crystalline hafnia", "design": {"dopant": "Y", "codopant": "Ta", "share": 25}, "added_cations_1e14_per_cm2": {"Ta": 1.81, "Y": 5.44}, "method": "Learned potentials made this structure. NEP89 quenched the two films, and PET-MAD relaxed them, and then, with every mass set to 25 u, melted the middle of the stack at 5000 K, held it at 3200 K for 4.5 ps, cooled it to 1400 K in 9 ps and then to 100 K, and relaxed it. r²SCAN at 500 eV (PAW, Γ point, dipole correction) then relaxed it for up to 12 steps, towards 0.12 eV/Å. Atoms tagged 0 stayed where the potentials put them, and those tagged 2 moved as one body. The undoped stacks' and crystalline oxides' values were calculated beforehand in the DFT code, with the same PAW files. A threshold shift is the vacuum step of a blank, which is the same stack with a layer of HfO₂, less this stack's.", "check_against_measurements": "This method missed its check: for six elements, differences between mean shifts were 0.32 V off, where 0.25 was allowed and predicting no change gives 0.44. That supports a large change's direction, and not its size. The other quantities are unchecked. Measured with Y alone, in other stacks: −0.14 V for 0.1 nm of its oxide, and −0.22 V for 0.7 nm (Zheng et al., IEEE Transactions on Electron Devices, 2022).", "limits": "There is no silicon channel, gate metal or fixed charge, and the layer was put at the interface by hand. The potentials have no explicit long-range electrostatics. PET-MAD's energies favour large dipoles more than r²SCAN's do, so it probably exaggerates differences between layers. The slab's free faces can set its gap. The melt's height is fixed by an assumed volume for each oxide, which the added thickness mostly repeats.", "note": "This is one small glass. Its step scatters from glass to glass by 0.6 to 1.2 V, depending on the layer, so only the mean of many is a prediction. A state's shares are as the DFT code divides it among the atoms, and another division would give other shares.", "zero_of_the_shifts": "The blank only adds HfO₂ to HfO₂, which should shift nothing, yet its vacuum step lies 0.26 ± 0.05 V from that of the stack with no layer, for an unknown cause. So the zero of these shifts is unsure by about that much, and those from the blank were mostly more negative than the measured ones. This layer's mean shift is negative from the blank and positive from the stack with no layer, so the calculation doesn't show which way it moves a threshold.", "threshold_shift_of_all_cells_V": {"mean": -0.205, "standard_error": 0.072, "cells": 128, "mean_from_the_stack_with_no_layer": 0.06}, "r2SCAN": {"vacuum_step_hafnia_less_silica_eV": -0.468, "slab_gap_eV": 4.505, "highest_filled_state_shares": {"O": 0.95, "Si": 0.0, "Hf": 0.05, "Y": 0.0, "Ta": 0.0}, "lowest_empty_state_shares": {"O": 0.4, "Si": 0.0, "Hf": 0.58, "Y": 0.0, "Ta": 0.02}, "threshold_shift_V": -1.077, "largest_force_left_eV_per_angstrom": 0.361, "dopants": {"Ta": {"effective_coordination_number": 4.57, "oxygen_bond_angstrom": 1.904, "share_of_its_oxygens_on_Si": 0.2, "share_of_its_oxygens_on_Hf": 0.6}, "Y": {"effective_coordination_number": 5.75, "oxygen_bond_angstrom": 2.26, "share_of_its_oxygens_on_Si": 0.45, "share_of_its_oxygens_on_Hf": 0.58}}, "Si_O_Si_bridges": 43, "oxygens_on_one_Si": 10, "O_O_bonds": 0}, "structure_from_the_learned_potentials": {"cell_angstrom": [10.5, 10.5, 29.0], "elements": "O Si Si Si O O O Si O O O O O O O Si O O Si Si O O Si O O Si O O Si O Si O Si O Si O O O Si O O O O O Si Si O O O Si O O O O Si O O Si O O O O O Si O Si O Si Si Si O O O O O Hf O Hf O O Hf Hf Hf Hf Hf O O O Hf O O O O Hf O Hf O O O O O O O O O O O O O Hf O Hf Hf O Hf Hf O O O O Hf Hf O O O Hf O O Hf O Hf Hf Hf O O O Hf O O O O Hf O O Y O O O O Y Y O O O Y O O O Y O Ta O Y O O Ta", "tags": "1110101001101010110001001000111010000111111011110110101010000101001110101111211111112121212222212212122212221221222111112111222111222211221221211111111111111111111111", "positions_angstrom": [[0.526, 7.662, 12.952], [6.266, 9.56, 10.382], [2.629, 5.918, 11.34], [6.634, 8.382, 7.397], [3.978, 0.803, 13.319], [3.826, 2.789, 8.712], [7.489, 10.42, 11.014], [9.465, 2.589, 8.164], [0.504, 2.255, 7.701], [8.728, 6.253, 12.935], [1.586, 6.664, 10.31], [0.215, 10.23, 7.658], [6.068, 8.289, 11.349], [9.564, 5.928, 5.977], [4.872, 10.43, 10.681], [0.152, 10.073, 6.023], [1.163, 1.697, 12.72], [7.604, 0.472, 13.624], [8.408, 1.641, 5.728], [4.251, 2.934, 7.172], [5.741, 6.997, 7.398], [2.311, 10.179, 11.633], [5.97, 5.375, 7.319], [7.142, 5.053, 6.256], [7.896, 4.382, 10.865], [5.689, 0.572, 5.99], [8.088, 7.968, 6.853], [10.138, 7.206, 8.288], [0.947, 0.584, 11.484], [2.271, 5.23, 12.771], [6.428, 4.565, 10.336], [8.391, 1.663, 7.362], [3.975, 3.215, 10.227], [6.766, 9.087, 8.839], [2.854, 0.858, 6.035], [1.548, 0.157, 5.363], [4.211, 0.313, 5.32], [1.067, 0.95, 9.893], [0.058, 6.6, 9.74], [9.918, 3.856, 12.19], [5.53, 3.263, 10.665], [8.533, 8.706, 12.791], [3.25, 4.625, 10.506], [4.683, 4.481, 6.873], [9.599, 7.518, 12.328], [5.305, 7.011, 11.963], [7.875, 3.984, 13.939], [9.376, 2.548, 9.79], [3.076, 2.492, 6.11], [6.908, 10.484, 15.112], [10.261, 5.018, 9.87], [6.43, 4.784, 8.755], [9.582, 7.45, 10.72], [9.149, 4.119, 7.768], [9.17, 4.708, 13.4], [2.651, 0.53, 7.646], [5.793, 5.797, 11.06], [9.586, 7.378, 6.754], [9.504, 0.503, 5.329], [8.792, 3.213, 5.329], [6.974, 1.133, 5.139], [3.369, 2.076, 11.22], [6.045, 9.573, 6.484], [3.748, 0.497, 11.756], [5.433, 1.809, 7.026], [8.686, 4.574, 6.274], [9.909, 0.148, 11.806], [8.402, 10.29, 12.352], [9.402, 3.921, 10.664], [1.196, 0.878, 8.279], [6.272, 1.176, 16.035], [10.424, 8.464, 5.857], [8.708, 3.01, 20.109], [5.203, 2.416, 20.152], [1.687, 2.517, 20.242], [1.496, 6.623, 18.496], [10.421, 1.241, 22.046], [3.476, 9.116, 19.61], [5.151, 7.837, 20.225], [3.623, 7.177, 14.996], [5.205, 1.307, 18.142], [1.783, 1.069, 17.979], [10.313, 9.342, 19.65], [7.087, 9.087, 19.748], [6.921, 5.02, 23.434], [10.207, 5.539, 19.007], [5.172, 8.972, 23.799], [2.058, 5.009, 19.51], [5.172, 7.604, 22.328], [3.514, 2.387, 18.12], [3.417, 3.769, 21.848], [6.921, 6.488, 22.04], [10.424, 3.769, 21.852], [10.42, 5.018, 23.437], [3.419, 1.24, 22.043], [6.821, 3.768, 19.717], [5.168, 3.723, 23.799], [1.674, 8.968, 23.8], [3.623, 10.321, 17.626], [10.42, 6.488, 22.044], [6.771, 7.95, 18.101], [1.673, 3.722, 23.811], [1.67, 0.911, 23.861], [8.671, 0.915, 23.86], [9.691, 2.301, 15.404], [8.667, 6.166, 23.858], [6.928, 3.767, 21.851], [5.172, 0.913, 23.853], [6.554, 2.805, 17.976], [5.172, 2.354, 22.328], [6.928, 9.017, 21.845], [3.434, 3.635, 19.767], [1.67, 7.603, 22.326], [1.67, 6.165, 23.858], [8.672, 7.605, 22.326], [0.246, 4.035, 16.264], [8.126, 9.674, 15.82], [1.325, 5.682, 16.679], [1.81, 10.346, 19.615], [1.65, 7.875, 20.182], [10.421, 10.265, 23.432], [10.192, 9.172, 16.222], [0.065, 10.493, 17.772], [1.708, 3.123, 14.978], [3.423, 6.489, 22.044], [6.923, 10.269, 23.43], [10.423, 9.018, 21.844], [8.576, 10.346, 19.579], [0.065, 3.744, 19.698], [4.935, 4.97, 19.84], [1.67, 2.356, 22.335], [8.673, 2.358, 22.333], [3.42, 10.265, 23.43], [8.676, 3.723, 23.81], [5.387, 10.312, 19.454], [7.112, 5.49, 18.86], [3.42, 5.018, 23.435], [6.925, 1.24, 22.041], [9.371, 7.388, 15.754], [5.173, 6.165, 23.861], [8.674, 8.972, 23.802], [5.324, 6.522, 18.595], [3.42, 9.017, 21.843], [3.404, 7.592, 18.291], [7.425, 3.272, 15.872], [10.383, 10.245, 14.472], [8.912, 4.442, 16.876], [10.42, 8.005, 18.102], [3.712, 7.094, 11.679], [3.115, 3.151, 13.391], [8.65, 6.518, 17.758], [5.738, 6.755, 13.492], [0.648, 2.835, 17.91], [5.778, 9.323, 14.902], [1.429, 6.65, 14.6], [4.698, 4.119, 14.534], [10.351, 4.987, 14.466], [1.909, 0.747, 15.891], [7.499, 7.691, 14.646], [6.732, 6.035, 15.843], [0.628, 1.42, 14.614], [1.536, 8.538, 15.778], [3.493, 9.46, 15.522], [8.72, 7.863, 20.201], [4.493, 5.485, 17.059], [4.923, 5.812, 15.259]]}, "structure_after_r2SCAN": {"cell_angstrom": [10.5, 10.5, 29.0], "elements": "O Si Si Si O O O Si O O O O O O O Si O O Si Si O O Si O O Si O O Si O Si O Si O Si O O O Si O O O O O Si Si O O O Si O O O O Si O O Si O O O O O Si O Si O Si Si Si O O O O O Hf O Hf O O Hf Hf Hf Hf Hf O O O Hf O O O O Hf O Hf O O O O O O O O O O O O O Hf O Hf Hf O Hf Hf O O O O Hf Hf O O O Hf O O Hf O Hf Hf Hf O O O Hf O O O O Hf O O Y O O O O Y Y O O O Y O O O Y O Ta O Y O O Ta", "tags": "1110101001101010110001001000111010000111111011110110101010000101001110101111211111112121212222212212122212221221222111112111222111222211221221211111111111111111111111", "positions_angstrom": [[0.692, 7.772, 12.84], [6.359, 9.392, 10.404], [2.772, 5.914, 11.225], [6.634, 8.382, 7.397], [4.073, 0.114, 13.301], [3.826, 2.789, 8.712], [7.527, 10.316, 11.048], [9.465, 2.589, 8.164], [0.504, 2.255, 7.701], [8.965, 6.216, 12.937], [1.8, 6.596, 10.091], [0.215, 10.23, 7.658], [6.314, 8.017, 11.238], [9.564, 5.928, 5.977], [4.916, 10.125, 10.649], [0.152, 10.073, 6.023], [1.369, 1.623, 12.62], [7.868, 0.482, 13.601], [8.408, 1.641, 5.728], [4.251, 2.934, 7.172], [5.741, 6.997, 7.398], [2.331, 10.027, 11.449], [5.97, 5.375, 7.319], [7.142, 5.053, 6.256], [8.048, 4.498, 10.753], [5.689, 0.572, 5.99], [8.088, 7.968, 6.853], [10.138, 7.206, 8.288], [1.04, 0.519, 11.424], [2.168, 5.379, 12.617], [6.544, 4.454, 10.31], [8.391, 1.663, 7.362], [4.165, 3.006, 10.244], [6.766, 9.087, 8.839], [2.854, 0.858, 6.035], [1.548, 0.157, 5.363], [4.211, 0.313, 5.32], [1.142, 1.024, 9.875], [0.199, 6.55, 9.675], [10.015, 3.785, 12.143], [5.758, 3.052, 10.501], [8.655, 8.649, 12.776], [3.388, 4.378, 10.732], [4.683, 4.481, 6.873], [9.756, 7.51, 12.296], [5.507, 6.844, 11.991], [8.07, 4.015, 13.993], [9.389, 2.531, 9.781], [3.076, 2.492, 6.11], [7.258, 10.33, 15.036], [10.458, 4.954, 9.827], [6.43, 4.784, 8.755], [9.753, 7.371, 10.692], [9.149, 4.119, 7.768], [9.38, 4.672, 13.395], [2.651, 0.53, 7.646], [5.8, 5.481, 11.226], [9.586, 7.378, 6.754], [9.504, 0.503, 5.329], [8.792, 3.213, 5.329], [6.974, 1.133, 5.139], [3.671, 1.84, 11.282], [6.045, 9.573, 6.484], [3.82, 0.176, 11.735], [5.433, 1.809, 7.026], [8.686, 4.574, 6.274], [10.003, 0.102, 11.715], [8.536, 10.22, 12.312], [9.519, 3.917, 10.624], [1.196, 0.878, 8.279], [6.588, 0.984, 15.959], [10.424, 8.464, 5.857], [9.367, 2.788, 19.865], [5.838, 2.185, 19.922], [2.346, 2.223, 19.942], [2.22, 6.4, 18.271], [11.1, 0.95, 21.795], [4.144, 8.895, 19.377], [5.832, 7.547, 19.926], [3.814, 7.04, 14.873], [5.767, 1.108, 17.955], [2.374, 0.925, 17.934], [10.977, 9.117, 19.474], [7.712, 8.85, 19.519], [7.6, 4.729, 23.184], [10.896, 5.292, 18.743], [5.852, 8.681, 23.548], [2.672, 4.792, 19.36], [5.852, 7.313, 22.078], [4.115, 2.232, 17.887], [4.096, 3.479, 21.598], [7.6, 6.197, 21.789], [11.104, 3.478, 21.601], [11.1, 4.728, 23.187], [4.098, 0.95, 21.793], [7.482, 3.57, 19.488], [5.847, 3.432, 23.549], [2.353, 8.678, 23.55], [4.141, 10.186, 17.489], [11.099, 6.198, 21.794], [7.47, 7.796, 17.837], [2.352, 3.431, 23.561], [2.349, 0.62, 23.61], [9.35, 0.624, 23.609], [10.109, 2.157, 15.386], [9.346, 5.876, 23.608], [7.607, 3.476, 21.601], [5.851, 0.622, 23.602], [7.17, 2.587, 17.794], [5.851, 2.063, 22.077], [7.608, 8.726, 21.595], [4.104, 3.469, 19.512], [2.349, 7.312, 22.075], [2.349, 5.874, 23.608], [9.351, 7.315, 22.076], [0.68, 3.969, 16.185], [8.513, 9.6, 15.742], [1.777, 5.609, 16.436], [2.432, 10.082, 19.48], [2.342, 7.595, 19.953], [11.1, 9.975, 23.181], [10.596, 9.115, 16.138], [0.641, 10.371, 17.673], [1.996, 3.09, 14.806], [4.102, 6.198, 21.793], [7.602, 9.978, 23.18], [11.102, 8.727, 21.594], [9.22, 10.09, 19.424], [0.726, 3.53, 19.492], [5.592, 4.755, 19.511], [2.349, 2.065, 22.084], [9.352, 2.067, 22.082], [4.099, 9.974, 23.18], [9.355, 3.432, 23.559], [6.011, 10.063, 19.223], [7.751, 5.331, 18.721], [4.099, 4.727, 23.185], [7.604, 0.949, 21.79], [9.803, 7.304, 15.654], [5.852, 5.875, 23.611], [9.354, 8.681, 23.551], [5.974, 6.281, 18.193], [4.099, 8.726, 21.593], [4.066, 7.452, 17.998], [8.073, 2.871, 15.786], [10.714, 10.194, 14.377], [9.324, 4.344, 16.732], [11.139, 7.838, 17.906], [3.913, 7.008, 11.617], [3.035, 3.399, 13.026], [9.322, 6.399, 17.741], [5.991, 6.663, 13.508], [1.206, 2.677, 17.692], [6.178, 9.149, 14.805], [1.571, 6.69, 14.467], [4.671, 4.161, 14.157], [10.616, 4.891, 14.391], [2.388, 0.703, 15.785], [7.77, 7.508, 14.765], [6.709, 6.094, 16.05], [1.064, 1.304, 14.576], [1.892, 8.569, 15.53], [3.881, 9.422, 15.274], [9.373, 7.578, 19.936], [4.58, 5.153, 16.974], [5.005, 5.656, 15.198]]}, "run_times": ["melt and quench of 2 cells with the learned potential PET-MAD, 64 runs (166 atoms): 3,038 to 5,411 s each on 4 vCPUs (AMD EPYC).", "r²SCAN relaxation, 128 runs (166 atoms): 117 to 782 s each on 16 vCPUs (AMD EPYC, Intel Xeon).", "HSE06 single point, 4 runs (166 atoms): 373 to 841 s each on 16 vCPUs (AMD EPYC, Intel Xeon)."]}